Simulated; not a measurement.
{"material": "amorphous SiO₂/largely crystalline HfO₂ with an oxide layer of 75% V and 25% Mg", "family": "dipole layers between amorphous silica and largely crystalline hafnia", "design": {"dopant": "Mg", "codopant": "V", "share": 75}, "added_cations_1e14_per_cm2": {"Mg": 1.81, "V": 5.44}, "method": "Learned potentials made this structure. NEP89 quenched the two films, and PET-MAD relaxed them, and then, with every mass set to 25 u, melted the middle of the stack at 5000 K, held it at 3200 K for 4.5 ps, cooled it to 1400 K in 9 ps and then to 100 K, and relaxed it. r²SCAN at 500 eV (PAW, Γ point, dipole correction) then relaxed it for up to 12 steps, towards 0.12 eV/Å. Atoms tagged 0 stayed where the potentials put them, and those tagged 2 moved as one body. The undoped stacks' and crystalline oxides' values were calculated beforehand in the DFT code, with the same PAW files. A threshold shift is the vacuum step of a blank, which is the same stack with a layer of HfO₂, less this stack's.", "check_against_measurements": "This method missed its check: for six elements, differences between mean shifts were 0.32 V off, where 0.25 was allowed and predicting no change gives 0.44. That supports a large change's direction, and not its size. The other quantities are unchecked. No measured shift was compared for V.", "limits": "There is no silicon channel, gate metal or fixed charge, and the layer was put at the interface by hand. The potentials have no explicit long-range electrostatics. PET-MAD's energies favour large dipoles more than r²SCAN's do, so it probably exaggerates differences between layers. The slab's free faces can set its gap. The melt's height is fixed by an assumed volume for each oxide, which the added thickness mostly repeats.", "note": "This is one small glass. Its step scatters from glass to glass by 0.6 to 1.2 V, depending on the layer, so only the mean of many is a prediction. A state's shares are as the DFT code divides it among the atoms, and another division would give other shares.", "zero_of_the_shifts": "The blank only adds HfO₂ to HfO₂, which should shift nothing, yet its vacuum step lies 0.26 ± 0.05 V from that of the stack with no layer, for an unknown cause. So the zero of these shifts is unsure by about that much, and those from the blank were mostly more negative than the measured ones. This layer's mean shift is negative from the blank and positive from the stack with no layer, so the calculation doesn't show which way it moves a threshold.", "threshold_shift_of_all_cells_V": {"mean": -0.154, "standard_error": 0.07, "cells": 122, "mean_from_the_stack_with_no_layer": 0.121}, "r2SCAN": {"vacuum_step_hafnia_less_silica_eV": -0.771, "slab_gap_eV": 2.168, "highest_filled_state_shares": {"O": 0.95, "Si": 0.0, "Hf": 0.05, "V": 0.0, "Mg": 0.0}, "lowest_empty_state_shares": {"O": 0.26, "Si": 0.01, "Hf": 0.02, "V": 0.72, "Mg": 0.0}, "threshold_shift_V": -0.145, "largest_force_left_eV_per_angstrom": 0.143, "dopants": {"Mg": {"effective_coordination_number": 3.28, "oxygen_bond_angstrom": 1.946, "share_of_its_oxygens_on_Si": 0.71, "share_of_its_oxygens_on_Hf": 0.14}, "V": {"effective_coordination_number": 3.82, "oxygen_bond_angstrom": 1.721, "share_of_its_oxygens_on_Si": 0.12, "share_of_its_oxygens_on_Hf": 0.75}}, "Si_O_Si_bridges": 43, "oxygens_on_one_Si": 10, "O_O_bonds": 0}, "structure_from_the_learned_potentials": {"cell_angstrom": [10.5, 10.5, 30.0], "elements": "O O O O O O O O O O Si O O Si O Si O Si Si Si O O Si O Si Si O O O O O O O O O Si Si Si Si O O O O Si Si Si Si O O O O O O Si O Si Si Si O Si Si O O O Si O O O O O O O O O Hf O O Hf O O O O Hf Hf O Hf Hf O O O O O O O Hf Hf Hf O O O Hf O O O O Hf O O O O O Hf Hf O O O O Hf O O O Hf Hf O O Hf Hf O O O Hf O Hf O O Hf Hf O Hf O Hf O O O V O O O V O V O O O V O O V O Mg Mg O O V O O O O O", "tags": "1111110101100110011011001100011111101000000011001010110101000101010000002122121222221111211211111221122111122212122222112121221122222111112122111111111111111111111111111", "positions_angstrom": [[2.125, 5.563, 12.575], [4.12, 0.199, 15.184], [9.008, 9.633, 10.892], [0.564, 0.837, 10.708], [9.719, 3.242, 10.135], [10.253, 4.305, 13.595], [4.453, 9.65, 6.99], [7.034, 2.388, 20.982], [8.537, 1.467, 6.541], [10.214, 5.459, 11.258], [3.787, 5.711, 12.267], [7.376, 3.233, 5.228], [0.946, 4.693, 7.23], [7.315, 0.91, 14.206], [5.827, 0.195, 10.85], [6.876, 3.673, 9.152], [5.668, 2.308, 6.753], [5.118, 0.448, 12.313], [0.619, 2.451, 10.406], [7.638, 4.477, 6.269], [7.632, 4.673, 10.21], [6.978, 2.122, 9.6], [7.037, 1.801, 6.014], [3.736, 7.984, 9.049], [8.987, 4.716, 14.596], [10.102, 10.219, 9.853], [4.227, 7.091, 6.642], [0.634, 2.072, 6.822], [2.06, 8.692, 7.123], [10.082, 8.706, 13.125], [4.794, 6.847, 12.959], [3.966, 5.904, 10.658], [6.075, 1.429, 13.264], [1.291, 3.246, 11.753], [9.317, 6.317, 14.713], [10.15, 5.696, 7.254], [9.844, 7.265, 15.869], [1.544, 3.213, 7.559], [5.978, 0.838, 9.4], [6.539, 0.26, 5.636], [0.088, 8.867, 8.956], [5.784, 6.479, 8.619], [7.687, 3.846, 7.767], [4.573, 2.698, 7.879], [5.818, 8.049, 12.363], [4.79, 7.012, 9.78], [0.469, 8.68, 7.374], [9.09, 5.178, 6.129], [5.676, 7.892, 10.767], [5.279, 3.87, 8.794], [6.515, 9.038, 17.447], [10.352, 9.984, 6.598], [4.376, 4.322, 12.864], [8.704, 9.118, 12.459], [9.738, 0.863, 8.728], [0.702, 4.737, 12.346], [5.798, 6.813, 7.011], [9.27, 4.819, 10.078], [4.536, 1.378, 8.835], [9.944, 0.983, 7.128], [3.575, 8.362, 7.46], [7.446, 8.025, 12.568], [6.461, 5.6, 6.182], [5.1, 5.693, 15.99], [6.073, 9.755, 6.853], [3.692, 1.096, 12.178], [9.519, 5.755, 8.747], [6.605, 8.215, 6.701], [3.15, 3.108, 7.218], [6.627, 10.364, 8.269], [1.504, 2.949, 9.147], [10.481, 7.232, 6.857], [4.605, 1.341, 22.954], [9.861, 5.31, 21.104], [1.103, 8.062, 24.344], [1.1, 9.316, 22.761], [2.654, 6.362, 17.208], [6.352, 5.477, 23.244], [2.854, 5.145, 21.139], [1.105, 6.59, 22.956], [6.351, 4.102, 24.714], [8.099, 9.318, 22.761], [9.852, 5.479, 23.244], [4.604, 2.81, 24.346], [6.45, 8.008, 20.695], [1.087, 4.072, 20.676], [2.986, 1.068, 19.348], [1.372, 4.168, 16.237], [8.102, 6.593, 22.954], [8.273, 5.47, 19.082], [6.084, 3.098, 16.072], [1.106, 4.064, 22.764], [0.784, 8.111, 15.689], [6.188, 1.267, 17.97], [4.633, 8.858, 20.635], [1.194, 9.157, 20.625], [7.688, 2.174, 16.729], [2.854, 1.662, 24.772], [2.852, 4.103, 24.722], [2.842, 8.018, 20.696], [9.727, 1.237, 19.328], [9.848, 1.664, 24.771], [2.854, 6.914, 24.772], [4.803, 2.1, 19.95], [3.068, 8.995, 16.977], [8.164, 4.09, 20.486], [8.322, 2.03, 14.765], [6.352, 9.354, 24.719], [8.103, 1.346, 22.945], [4.603, 6.592, 22.952], [9.867, 10.495, 21.087], [9.85, 0.228, 23.245], [4.477, 4.049, 20.6], [6.351, 6.911, 24.771], [9.852, 6.914, 24.77], [4.608, 9.317, 22.759], [4.6, 4.065, 22.763], [2.852, 0.228, 23.244], [1.1, 0.256, 19.196], [3.339, 1.337, 17.299], [1.102, 1.34, 22.961], [5.569, 4.285, 14.686], [4.604, 8.062, 24.344], [0.703, 4.968, 18.89], [2.853, 9.355, 24.713], [8.102, 2.812, 24.34], [5.066, 10.421, 17.009], [9.951, 7.934, 20.795], [8.102, 4.07, 22.758], [6.357, 1.661, 24.768], [8.102, 8.062, 24.345], [9.851, 4.105, 24.715], [6.355, 0.225, 23.243], [4.441, 4.608, 18.635], [8.159, 10.388, 13.31], [9.872, 6.54, 19.257], [8.154, 8.996, 20.707], [6.272, 4.902, 21.024], [1.102, 2.813, 24.348], [2.487, 2.815, 20.122], [2.853, 5.475, 23.248], [9.847, 9.355, 24.716], [9.975, 2.78, 20.596], [4.882, 7.209, 18.449], [6.453, 1.324, 19.868], [8.797, 8.506, 16.045], [8.768, 8.323, 18.657], [4.417, 10.052, 18.994], [2.963, 1.364, 15.542], [6.745, 0.377, 15.667], [0.159, 4.139, 17.239], [5.21, 9.428, 12.943], [1.056, 8.088, 18.678], [2.872, 0.035, 21.116], [4.372, 5.95, 17.591], [7.441, 4.637, 14.103], [9.114, 4.024, 16.116], [8.161, 9.377, 17.438], [6.134, 0.032, 21.086], [3.102, 2.756, 12.782], [0.493, 9.696, 14.433], [8.102, 2.654, 18.788], [1.476, 0.765, 15.009], [1.889, 7.899, 17.184], [8.972, 0.454, 17.293], [7.937, 0.076, 19.451], [3.456, 2.798, 14.748], [10.142, 6.35, 17.159], [0.141, 2.568, 17.879]]}, "structure_after_r2SCAN": {"cell_angstrom": [10.5, 10.5, 30.0], "elements": "O O O O O O O O O O Si O O Si O Si O Si Si Si O O Si O Si Si O O O O O O O O O Si Si Si Si O O O O Si Si Si Si O O O O O O Si O Si Si Si O Si Si O O O Si O O O O O O O O O Hf O O Hf O O O O Hf Hf O Hf Hf O O O O O O O Hf Hf Hf O O O Hf O O O O Hf O O O O O Hf Hf O O O O Hf O O O Hf Hf O O Hf Hf O O O Hf O Hf O O Hf Hf O Hf O Hf O O O V O O O V O V O O O V O O V O Mg Mg O O V O O O O O", "tags": "1111110101100110011011001100011111101000000011001010110101000101010000002122121222221111211211111221122111122212122222112121221122222111112122111111111111111111111111111", "positions_angstrom": [[2.172, 5.569, 12.547], [4.104, 0.312, 15.024], [8.966, 9.632, 10.83], [0.56, 0.827, 10.706], [9.723, 3.235, 10.147], [10.304, 4.28, 13.499], [4.453, 9.65, 6.99], [7.256, 2.213, 20.41], [8.537, 1.467, 6.541], [10.268, 5.472, 11.208], [3.824, 5.717, 12.245], [7.376, 3.233, 5.228], [0.946, 4.693, 7.23], [7.289, 1.025, 14.031], [5.806, 0.148, 10.817], [6.876, 3.673, 9.152], [5.668, 2.308, 6.753], [5.067, 0.439, 12.255], [0.623, 2.441, 10.401], [7.638, 4.477, 6.269], [7.642, 4.667, 10.211], [6.973, 2.122, 9.607], [7.037, 1.801, 6.014], [3.736, 7.984, 9.049], [9.074, 4.796, 14.461], [10.099, 10.216, 9.843], [4.227, 7.091, 6.642], [0.634, 2.072, 6.822], [2.06, 8.692, 7.123], [10.065, 8.79, 13.067], [4.831, 6.837, 12.971], [3.989, 5.906, 10.643], [6.015, 1.485, 13.122], [1.345, 3.254, 11.702], [9.452, 6.385, 14.528], [10.15, 5.696, 7.254], [9.922, 7.354, 15.696], [1.544, 3.213, 7.559], [5.978, 0.838, 9.4], [6.539, 0.26, 5.636], [0.088, 8.867, 8.956], [5.784, 6.479, 8.619], [7.687, 3.846, 7.767], [4.573, 2.698, 7.879], [5.826, 8.068, 12.36], [4.8, 7.024, 9.774], [0.469, 8.68, 7.374], [9.09, 5.178, 6.129], [5.682, 7.891, 10.77], [5.279, 3.87, 8.794], [6.536, 9.104, 17.174], [10.352, 9.984, 6.598], [4.448, 4.336, 12.819], [8.676, 9.16, 12.404], [9.738, 0.863, 8.728], [0.759, 4.741, 12.282], [5.798, 6.813, 7.011], [9.28, 4.814, 10.073], [4.536, 1.378, 8.835], [9.944, 0.983, 7.128], [3.575, 8.362, 7.46], [7.445, 8.048, 12.569], [6.461, 5.6, 6.182], [5.281, 5.937, 15.963], [6.073, 9.755, 6.853], [3.635, 1.071, 12.092], [9.519, 5.755, 8.747], [6.605, 8.215, 6.701], [3.15, 3.108, 7.218], [6.627, 10.364, 8.269], [1.504, 2.949, 9.147], [10.481, 7.232, 6.857], [4.61, 1.292, 22.739], [9.876, 5.294, 20.876], [1.107, 8.013, 24.128], [1.105, 9.267, 22.545], [2.774, 6.434, 17.038], [6.356, 5.428, 23.028], [2.851, 5.154, 20.936], [1.11, 6.541, 22.741], [6.356, 4.054, 24.498], [8.103, 9.269, 22.546], [9.857, 5.43, 23.028], [4.609, 2.761, 24.13], [6.51, 7.943, 20.521], [1.092, 4.072, 20.47], [2.98, 1.088, 19.187], [1.396, 4.316, 16.04], [8.107, 6.544, 22.738], [8.219, 5.596, 18.92], [6.137, 3.268, 15.898], [1.11, 4.016, 22.548], [0.89, 8.169, 15.524], [6.249, 1.416, 17.815], [4.699, 8.779, 20.388], [1.207, 9.156, 20.418], [7.78, 2.328, 16.519], [2.859, 1.614, 24.556], [2.856, 4.055, 24.507], [2.858, 8.038, 20.467], [9.756, 1.272, 19.073], [9.852, 1.615, 24.556], [2.859, 6.865, 24.556], [4.798, 2.086, 19.926], [3.157, 9.103, 16.866], [8.21, 4.104, 20.202], [8.315, 2.154, 14.525], [6.356, 9.305, 24.504], [8.107, 1.297, 22.73], [4.607, 6.544, 22.737], [9.822, 10.497, 20.845], [9.854, 0.179, 23.029], [4.46, 4.06, 20.396], [6.356, 6.863, 24.555], [9.857, 6.865, 24.554], [4.613, 9.268, 22.543], [4.604, 4.016, 22.547], [2.856, 0.179, 23.028], [1.114, 0.264, 19.0], [3.414, 1.412, 17.174], [1.106, 1.292, 22.745], [5.686, 4.542, 14.595], [4.608, 8.013, 24.128], [0.685, 4.957, 18.674], [2.857, 9.306, 24.497], [8.107, 2.763, 24.124], [5.113, 10.534, 16.792], [9.977, 7.933, 20.574], [8.107, 4.021, 22.542], [6.362, 1.612, 24.553], [8.106, 8.014, 24.129], [9.855, 4.057, 24.5], [6.359, 0.176, 23.028], [4.525, 4.703, 18.448], [8.091, 10.455, 13.165], [9.869, 6.562, 19.026], [8.181, 8.998, 20.476], [6.307, 4.766, 20.801], [1.107, 2.765, 24.133], [2.526, 2.878, 19.835], [2.858, 5.427, 23.033], [9.852, 9.306, 24.501], [10.038, 2.755, 20.388], [4.842, 7.376, 18.499], [6.297, 1.148, 19.629], [8.903, 8.618, 15.867], [8.786, 8.346, 18.43], [4.617, 10.203, 18.862], [2.916, 1.444, 15.445], [6.736, 0.525, 15.501], [0.232, 4.073, 17.077], [5.172, 9.432, 12.92], [1.114, 8.14, 18.459], [2.861, 0.039, 20.911], [4.477, 6.117, 17.523], [7.524, 4.8, 13.964], [9.179, 4.065, 15.951], [8.18, 9.471, 17.268], [6.195, -0.084, 20.917], [3.171, 2.769, 12.7], [0.476, 9.785, 14.366], [8.487, 2.929, 18.356], [1.426, 0.841, 14.938], [1.988, 7.971, 17.008], [9.01, 0.551, 17.048], [7.917, 0.023, 19.11], [3.34, 2.87, 14.662], [10.158, 6.437, 16.98], [0.453, 2.482, 17.617]]}, "run_times": ["melt and quench of 2 cells with the learned potential PET-MAD, 64 runs (169 atoms): 4,422 to 5,879 s each on 4 vCPUs (AMD EPYC).", "r²SCAN relaxation, 128 runs (169 atoms): 109 to 1,428 s each on 16 vCPUs (AMD EPYC, Intel Xeon).", "HSE06 single point, 4 runs (169 atoms): 686 to 1,022 s each on 16 vCPUs (AMD EPYC)."]}